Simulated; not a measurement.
{"material": "YCu₂ on O-terminated diamond(001)", "family": "contacts to diamond", "design": {"semiconductor": "diamond", "face": "(001)", "contact": "YCu2", "termination": "O"}, "name": "YCu₂ on O-terminated diamond(001)", "semiconductor": "diamond", "semiconductor_face": "(001)", "contact": "YCu2", "contact_structure": "relaxed from COD 2310298", "contact_space_group": "Imma", "spin": "none, so any magnetic order is left out", "terminating_element": "O", "segregated_element": null, "method": "Periodic cells of alternating semiconductor and contact, each with two interfaces and its own orientation of the contact, which takes the strain. The learned potential PET-MAD chose each cell's endings and arrangement. Our DFT code then relaxed all but the semiconductor's middle in r²SCAN (PAW, 480 eV). A barrier joins r²SCAN's Fermi level to the bulk's HSE06 band edges through the electrostatic potential in that middle, with spin–orbit coupling in the valence edge. It and the interface energy are means of the cell's two interfaces. The interface energy is against the bulk semiconductor and the strained contact, whose strain energy is the learned potential's, at the chemical potentials given, which are in the middle of any range that is left free, and against the pure element for any added atoms. That with no reservoir has each cell at the potentials that favour it least, of those that the two crystals allow. A relaxation has settled once its forces are under 0.12 eV/Å and the next step promises under 0.03 eV, or once they are under 0.35 eV/Å and two steps have gained under 0.03 eV.", "check_against_measurements": {"summary": "This method failed its comparison with measurements on such contacts. Against published hole barriers of 38 contacts on bare or terminated diamond, it was 0.62 eV off (root mean square), and 0.31 eV too high on average. The difference between two contacts or terminations was 0.66 eV off, which ties with the 0.67 eV of predicting none. Compounds and interface energies are unchecked. That comparison came before terminated faces were made to keep their order, and a rerun of most of those cases was no better. The calculated gap is 5.30 eV, against a measured 5.47 (as quoted by Baumann and Nemanich, Journal of Applied Physics 83, 2072, 1998). So these values are this method's, and aren't known to be a real contact's.", "properties": {}}, "notes": ["with one cell, the barrier is that of the arrangement found, and another search could give a different one", "the interface energy includes the added atoms' binding, against their own gas or crystal, so it can be negative", "every interface is clean and at 0 K; the search lets the outer 3 to 4 Å of each crystal mix, which for a reactive metal can take up most or all of the contact, as that may be only 11 Å thick", "the search is short and can miss the lowest arrangement, and the barriers have no image lowering or band bending", "the k-mesh is shifted to leave out the zone's centre, so states at a band's very edge aren't sampled; a negative barrier means that the Fermi level lies in the band, and its size is rough", "VASP supplied the band edges' small steps from the k-mesh to the true extrema, and the spin–orbit shift", "each face has one terminating atom for each of its outer atoms, and the search favoured arrangements that keep that layer on it under the contact"], "electron_barrier_eV": 4.19, "hole_barrier_eV": 1.11, "hse06_band_gap_eV": 5.3, "interface_energy_J_per_m2": -5.03, "interface_energy_with_no_reservoir_J_per_m2": -4.81, "values_are": "means over the cells", "cells_without_a_result": 0, "barrier_standard_error_eV": 0.52, "barrier_standard_error_is": "from the 0.52 eV by which such a contact's cells usually scatter", "chemical_potentials_against_the_elements_eV": {"C": 0.0, "Y": -0.39, "Cu": -0.19}, "cells": [{"contact_face": "(101)", "contact_strains_percent": [3.8, -4.6], "area_angstrom2": 57.1, "formula": "C162Cu24O18Y16", "electron_barrier_eV": 4.19, "hole_barrier_eV": 1.11, "interface_energy_J_per_m2": -5.03, "k_mesh": [6, 4, 1], "largest_force_eV_per_angstrom": 0.125, "relaxation_settled": true, "thickest_mixed_layer_angstrom": 0.0, "contact_atoms": 40, "contact_atoms_over_3.6_angstrom_from_the_semiconductors": 32, "structure_from_the_learned_potential": {"lattice_angstrom": [[2.518, 5.035, 0.0], [-10.071, 2.518, 0.0], [-0.884, -1.747, 31.661]], "species": ["Cu", "Cu", "Cu", "Cu", "Cu", "Cu", "Cu", "Cu", "Y", "Y", "Y", "Y", "O", "O", "O", "O", "O", "O", "O", "O", "O", "C", "C", "C", "C", "C", "C", "C", "C", "C", "C", "C", "C", "C", "C", "C", "C", "C", "C", "C", "C", "C", "C", "C", "C", "C", "C", "C", "C", "C", "C", "C", "C", "C", "C", "C", "C", "C", "C", "C", "C", "C", "C", "C", "C", "C", "C", "C", "C", "C", "C", "C", "C", "C", "C", "C", "C", "C", "C", "C", "C", "C", "C", "C", "C", "C", "C", "C", "C", "C", "C", "C", "C", "C", "C", "C", "C", "C", "C", "C", "C", "C", "C", "C", "C", "C", "C", "C", "C", "C", "C", "C", "C", "C", "C", "C", "C", "C", "C", "C", "C", "C", "C", "C", "C", "C", "C", "C", "C", "C", "C", "C", "C", "C", "C", "C", "C", "C", "C", "C", "C", "C", "C", "C", "C", "C", "C", "C", "C", "C", "C", "C", "C", "C", "C", "C", "C", "C", "C", "C", "C", "C", "C", "C", "C", "C", "C", "C", "C", "C", "C", "C", "C", "C", "C", "C", "C", "C", "C", "C", "C", "C", "C", "O", "O", "O", "O", "O", "O", "O", "O", "O", "Y", "Y", "Y", "Y", "Cu", "Cu", "Cu", "Cu", "Cu", "Cu", "Cu", "Cu", "Y", "Y", "Y", "Y", "Cu", "Cu", "Cu", "Cu", "Cu", "Cu", "Cu", "Cu", "Y", "Y", "Y", "Y"], "cartesian_positions_angstrom": [[-6.45, 5.102, -12.286], [-7.391, 7.451, -12.212], [-1.409, 3.866, -12.212], [-2.254, 6.233, -12.136], [-4.23, 5.266, -11.283], [-3.389, 2.926, -11.305], [-8.453, 4.086, -11.258], [0.749, 3.855, -11.202], [-5.899, 3.135, -9.888], [-1.246, 1.492, -9.696], [-6.501, 6.401, -9.584], [-1.934, 4.88, -9.192], [-7.431, 2.422, -8.459], [0.022, 5.218, -8.396], [-0.119, 2.666, -8.396], [-2.493, 2.789, -8.374], [-0.041, 0.111, -8.361], [-5.651, 4.825, -8.327], [-4.905, 2.185, -8.323], [-7.972, 5.056, -8.265], [-3.633, 5.007, -7.797], [-4.901, 4.951, -7.195], [-7.09, 2.474, -7.121], [-7.671, 5.04, -7.086], [-0.437, 2.597, -7.084], [0.398, 5.087, -7.076], [-5.383, 2.415, -7.061], [2.054, 5.068, -7.066], [-2.117, 2.603, -7.055], [-2.485, 5.033, -6.983], [-7.508, 3.762, -6.291], [-4.989, 6.267, -6.281], [-5.04, 3.727, -6.265], [-7.614, 6.313, -6.261], [-2.447, 1.312, -6.241], [-0.104, 1.283, -6.248], [-0.021, 3.819, -6.238], [-2.54, 6.269, -6.17], [-2.461, 3.796, -6.17], [-6.297, 6.316, -5.406], [-8.841, 3.754, -5.407], [-3.762, 1.279, -5.359], [-6.287, 3.804, -5.343], [-3.772, 3.732, -5.347], [1.23, 3.742, -5.332], [-3.784, 6.251, -5.289], [-1.236, 3.834, -5.288], [-1.266, 1.287, -5.277], [-8.815, 2.518, -4.483], [-6.295, 5.051, -4.471], [-8.812, 5.022, -4.468], [-3.772, 2.511, -4.45], [-6.304, 2.522, -4.442], [-1.245, 5.061, -4.432], [1.256, 5.035, -4.441], [-3.786, 5.008, -4.432], [-1.251, 2.536, -4.424], [-7.553, 2.518, -3.561], [-7.553, 5.036, -3.561], [-5.036, 2.518, -3.561], [-5.036, 5.036, -3.561], [-2.518, 2.518, -3.561], [-2.518, 5.036, -3.561], [0.0, 0.0, -3.561], [0.0, 2.518, -3.561], [0.0, 5.036, -3.561], [-7.553, 3.777, -2.67], [-7.553, 6.294, -2.67], [-5.036, 3.777, -2.67], [-5.036, 6.294, -2.67], [-2.518, 3.777, -2.67], [-5.036, 1.259, -2.67], [0.0, 1.259, -2.67], [0.0, 3.777, -2.67], [-2.518, 1.259, -2.67], [-3.777, 6.294, -1.78], [-6.294, 3.777, -1.78], [-3.777, 1.259, -1.78], [-3.777, 3.777, -1.78], [-1.259, 1.259, -1.78], [-1.259, 3.777, -1.78], [-6.294, 6.294, -1.78], [-8.812, 3.777, -1.78], [1.259, 3.777, -1.78], [-6.294, 2.518, -0.89], [-6.294, 5.036, -0.89], [-3.777, 2.518, -0.89], [-3.777, 5.036, -0.89], [-1.259, 2.518, -0.89], [-1.259, 5.036, -0.89], [-8.812, 2.518, -0.89], [1.259, 2.518, -0.89], [1.259, 5.036, -0.89], [-2.518, 5.036, 0.0], [-5.036, 2.518, 0.0], [0.0, 5.036, 0.0], [-2.518, 2.518, 0.0], [0.0, 0.0, 0.0], [0.0, 2.518, 0.0], [-5.036, 5.036, 0.0], [-7.553, 2.518, 0.0], [-7.553, 5.036, 0.0], [-2.518, 6.294, 0.89], [-5.036, 3.777, 0.89], [-2.518, 1.259, 0.89], [-2.518, 3.777, 0.89], [0.0, 1.259, 0.89], [0.0, 3.777, 0.89], [-5.036, 6.294, 0.89], [-7.553, 3.777, 0.89], [-7.553, 6.294, 0.89], [-1.259, 3.777, 1.78], [-3.777, 1.259, 1.78], [1.259, 3.777, 1.78], [-1.259, 1.259, 1.78], [-6.294, 6.294, 1.78], [-8.812, 3.777, 1.78], [-3.777, 3.777, 1.78], [-3.777, 6.294, 1.78], [-6.294, 3.777, 1.78], [-1.259, 5.036, 2.67], [-3.777, 2.518, 2.67], [1.259, 5.036, 2.67], [-1.259, 2.518, 2.67], [-8.812, 2.518, 2.67], [1.259, 2.518, 2.67], [-3.777, 5.036, 2.67], [-6.294, 2.518, 2.67], [-6.294, 5.036, 2.67], [0.0, 2.518, 3.561], [0.0, 5.036, 3.561], [-7.553, 5.036, 3.561], [0.0, 0.0, 3.561], [-5.036, 5.036, 3.561], [-7.553, 2.518, 3.561], [-2.518, 2.518, 3.561], [-2.518, 5.036, 3.561], [-5.036, 2.518, 3.561], [-7.556, 3.785, 4.432], [-7.557, 6.302, 4.438], [0.0, 1.261, 4.442], [-5.042, 6.291, 4.442], [-2.518, 1.253, 4.452], [0.001, 3.772, 4.452], [-2.524, 3.781, 4.465], [-5.04, 3.772, 4.461], [-2.524, 6.288, 4.467], [-6.292, 6.318, 5.306], [-6.308, 3.779, 5.32], [-8.799, 3.811, 5.315], [-1.265, 1.242, 5.329], [-1.267, 3.779, 5.341], [1.265, 3.768, 5.342], [-3.789, 6.278, 5.355], [-3.778, 1.265, 5.364], [-3.784, 3.771, 5.386], [-8.799, 2.584, 6.165], [-6.31, 5.066, 6.162], [-1.267, 2.478, 6.188], [-6.32, 2.486, 6.214], [1.267, 4.993, 6.235], [-1.245, 5.06, 6.244], [-8.797, 5.055, 6.248], [-3.806, 5.016, 6.308], [-3.778, 2.526, 6.305], [-10.012, 2.533, 7.054], [-0.021, 2.492, 7.059], [-7.578, 2.567, 7.113], [-7.492, 5.089, 7.128], [-5.145, 5.056, 7.134], [0.004, 4.987, 7.163], [-5.101, 2.517, 7.161], [-2.471, 2.489, 7.177], [-2.469, 5.012, 7.189], [0.039, 1.25, 7.87], [-7.148, 6.381, 7.936], [-0.348, 3.672, 7.953], [-5.504, 3.799, 7.951], [-7.16, 3.833, 7.957], [-5.466, 6.374, 7.962], [-2.636, 6.283, 7.992], [-2.062, 3.726, 8.016], [-2.381, 1.186, 8.087], [-1.109, 1.228, 8.682], [-2.919, 6.306, 9.176], [0.164, 3.443, 9.207], [-3.144, 1.09, 9.214], [-5.064, 3.857, 9.245], [-5.15, 6.454, 9.272], [-7.519, 6.574, 9.26], [-7.539, 3.95, 9.279], [-2.408, 3.677, 9.353], [-9.487, 3.606, 10.084], [-3.976, 2.658, 10.547], [-6.279, 5.26, 10.547], [-0.858, 4.445, 10.708], [-6.78, 2.607, 12.138], [-3.356, 5.371, 12.192], [-1.609, 1.558, 12.238], [1.68, 4.253, 12.238], [-5.28, 4.248, 13.123], [-6.194, 6.675, 13.197], [-0.229, 3.216, 13.255], [-1.157, 5.672, 13.271], [-7.96, 4.461, 14.156], [-2.885, 3.282, 14.294], [-1.1, 0.324, 14.754], [-6.139, 1.596, 14.673], [-0.279, 3.069, 15.708], [-5.344, 4.355, 15.643], [-6.258, 6.749, 15.699], [-1.222, 5.514, 15.749], [-2.227, 2.128, 16.94], [-7.294, 3.373, 16.853], [-8.174, 5.751, 16.929], [-3.167, 4.536, 16.976], [0.154, 0.985, 17.932], [-4.883, 2.263, 17.864], [-0.531, 4.368, 18.345], [-5.59, 5.63, 18.341]]}, "structure_relaxed_in_r2scan": {"lattice_angstrom": [[2.518, 5.035, 0.0], [-10.071, 2.518, 0.0], [-0.854, -1.628, 31.807]], "species": ["Cu", "Cu", "Cu", "Cu", "Cu", "Cu", "Cu", "Cu", "Y", "Y", "Y", "Y", "O", "O", "O", "O", "O", "O", "O", "O", "O", "C", "C", "C", "C", "C", "C", "C", "C", "C", "C", "C", "C", "C", "C", "C", "C", "C", "C", "C", "C", "C", "C", "C", "C", "C", "C", "C", "C", "C", "C", "C", "C", "C", "C", "C", "C", "C", "C", "C", "C", "C", "C", "C", "C", "C", "C", "C", "C", "C", "C", "C", "C", "C", "C", "C", "C", "C", "C", "C", "C", "C", "C", "C", "C", "C", "C", "C", "C", "C", "C", "C", "C", "C", "C", "C", "C", "C", "C", "C", "C", "C", "C", "C", "C", "C", "C", "C", "C", "C", "C", "C", "C", "C", "C", "C", "C", "C", "C", "C", "C", "C", "C", "C", "C", "C", "C", "C", "C", "C", "C", "C", "C", "C", "C", "C", "C", "C", "C", "C", "C", "C", "C", "C", "C", "C", "C", "C", "C", "C", "C", "C", "C", "C", "C", "C", "C", "C", "C", "C", "C", "C", "C", "C", "C", "C", "C", "C", "C", "C", "C", "C", "C", "C", "C", "C", "C", "C", "C", "C", "C", "C", "C", "O", "O", "O", "O", "O", "O", "O", "O", "O", "Y", "Y", "Y", "Y", "Cu", "Cu", "Cu", "Cu", "Cu", "Cu", "Cu", "Cu", "Y", "Y", "Y", "Y", "Cu", "Cu", "Cu", "Cu", "Cu", "Cu", "Cu", "Cu", "Y", "Y", "Y", "Y"], "cartesian_positions_angstrom": [[-6.464, 5.043, -12.316], [-7.413, 7.416, -12.224], [-1.404, 3.841, -12.261], [-2.256, 6.202, -12.148], [-4.264, 5.272, -11.302], [-3.392, 2.93, -11.336], [-8.487, 4.055, -11.267], [0.733, 3.819, -11.205], [-5.906, 3.137, -9.895], [-1.254, 1.483, -9.672], [-6.495, 6.408, -9.552], [-1.929, 4.881, -9.186], [-7.443, 2.428, -8.47], [0.02, 5.195, -8.393], [-0.11, 2.658, -8.409], [-2.483, 2.784, -8.384], [-0.05, 0.111, -8.368], [-5.646, 4.825, -8.348], [-4.916, 2.19, -8.343], [-7.955, 5.061, -8.27], [-3.634, 4.985, -7.786], [-4.902, 4.948, -7.202], [-7.097, 2.468, -7.129], [-7.681, 5.032, -7.082], [-0.425, 2.583, -7.092], [0.401, 5.078, -7.066], [-5.401, 2.419, -7.07], [2.059, 5.06, -7.063], [-2.108, 2.594, -7.062], [-2.488, 5.027, -6.982], [-7.512, 3.752, -6.299], [-4.996, 6.261, -6.295], [-5.04, 3.727, -6.276], [-7.615, 6.298, -6.262], [-2.45, 1.298, -6.246], [-0.092, 1.278, -6.252], [-0.01, 3.811, -6.238], [-2.543, 6.268, -6.179], [-2.454, 3.787, -6.176], [-6.292, 6.302, -5.41], [-8.834, 3.753, -5.409], [-3.761, 1.283, -5.369], [-6.288, 3.799, -5.346], [-3.766, 3.734, -5.358], [1.235, 3.741, -5.321], [-3.785, 6.247, -5.297], [-1.238, 3.835, -5.291], [-1.262, 1.286, -5.277], [-8.816, 2.511, -4.489], [-6.293, 5.043, -4.47], [-8.815, 5.016, -4.463], [-3.77, 2.513, -4.458], [-6.303, 2.512, -4.449], [-1.247, 5.063, -4.439], [1.254, 5.035, -4.434], [-3.785, 5.009, -4.44], [-1.249, 2.539, -4.421], [-7.553, 2.518, -3.561], [-7.553, 5.036, -3.561], [-5.036, 2.518, -3.561], [-5.036, 5.036, -3.561], [-2.518, 2.518, -3.561], [-2.518, 5.036, -3.561], [0.0, 0.0, -3.561], [0.0, 2.518, -3.561], [0.0, 5.036, -3.561], [-7.553, 3.777, -2.67], [-7.553, 6.294, -2.67], [-5.036, 3.777, -2.67], [-5.036, 6.294, -2.67], [-2.518, 3.777, -2.67], [-5.036, 1.259, -2.67], [0.0, 1.259, -2.67], [0.0, 3.777, -2.67], [-2.518, 1.259, -2.67], [-3.777, 6.294, -1.78], [-6.294, 3.777, -1.78], [-3.777, 1.259, -1.78], [-3.777, 3.777, -1.78], [-1.259, 1.259, -1.78], [-1.259, 3.777, -1.78], [-6.294, 6.294, -1.78], [-8.812, 3.777, -1.78], [1.259, 3.777, -1.78], [-6.294, 2.518, -0.89], [-6.294, 5.036, -0.89], [-3.777, 2.518, -0.89], [-3.777, 5.036, -0.89], [-1.259, 2.518, -0.89], [-1.259, 5.036, -0.89], [-8.812, 2.518, -0.89], [1.259, 2.518, -0.89], [1.259, 5.036, -0.89], [-2.518, 5.036, 0.0], [-5.036, 2.518, 0.0], [0.0, 5.036, 0.0], [-2.518, 2.518, 0.0], [0.0, 0.0, 0.0], [0.0, 2.518, 0.0], [-5.036, 5.036, 0.0], [-7.553, 2.518, 0.0], [-7.553, 5.036, 0.0], [-2.518, 6.294, 0.89], [-5.036, 3.777, 0.89], [-2.518, 1.259, 0.89], [-2.518, 3.777, 0.89], [0.0, 1.259, 0.89], [0.0, 3.777, 0.89], [-5.036, 6.294, 0.89], [-7.553, 3.777, 0.89], [-7.553, 6.294, 0.89], [-1.259, 3.777, 1.78], [-3.777, 1.259, 1.78], [1.259, 3.777, 1.78], [-1.259, 1.259, 1.78], [-6.294, 6.294, 1.78], [-8.812, 3.777, 1.78], [-3.777, 3.777, 1.78], [-3.777, 6.294, 1.78], [-6.294, 3.777, 1.78], [-1.259, 5.036, 2.67], [-3.777, 2.518, 2.67], [1.259, 5.036, 2.67], [-1.259, 2.518, 2.67], [-8.812, 2.518, 2.67], [1.259, 2.518, 2.67], [-3.777, 5.036, 2.67], [-6.294, 2.518, 2.67], [-6.294, 5.036, 2.67], [0.0, 2.518, 3.561], [0.0, 5.036, 3.561], [-7.553, 5.036, 3.561], [0.0, 0.0, 3.561], [-5.036, 5.036, 3.561], [-7.553, 2.518, 3.561], [-2.518, 2.518, 3.561], [-2.518, 5.036, 3.561], [-5.036, 2.518, 3.561], [-7.553, 3.783, 4.434], [-7.553, 6.303, 4.441], [-0.001, 1.262, 4.444], [-5.031, 6.289, 4.44], [-2.522, 1.255, 4.451], [-0.0, 3.773, 4.454], [-2.525, 3.78, 4.463], [-5.035, 3.772, 4.459], [-2.517, 6.29, 4.465], [-6.282, 6.316, 5.305], [-6.303, 3.77, 5.32], [-8.799, 3.808, 5.321], [-1.27, 1.235, 5.329], [-1.27, 3.773, 5.342], [1.266, 3.774, 5.345], [-3.78, 6.27, 5.353], [-3.775, 1.265, 5.368], [-3.783, 3.773, 5.387], [-8.79, 2.579, 6.173], [-6.3, 5.059, 6.163], [-1.268, 2.472, 6.188], [-6.32, 2.478, 6.211], [1.274, 4.995, 6.244], [-1.249, 5.056, 6.244], [-8.794, 5.062, 6.253], [-3.802, 5.014, 6.305], [-3.778, 2.528, 6.305], [-10.005, 2.528, 7.06], [-0.022, 2.489, 7.064], [-7.565, 2.551, 7.121], [-7.487, 5.074, 7.133], [-5.128, 5.051, 7.141], [0.0, 4.989, 7.169], [-5.103, 2.523, 7.158], [-2.478, 2.485, 7.186], [-2.479, 5.012, 7.196], [0.037, 1.249, 7.87], [-7.142, 6.372, 7.945], [-0.358, 3.676, 7.954], [-5.494, 3.799, 7.957], [-7.156, 3.816, 7.953], [-5.459, 6.358, 7.974], [-2.646, 6.292, 7.984], [-2.062, 3.726, 8.022], [-2.382, 1.184, 8.091], [-1.113, 1.209, 8.672], [-2.904, 6.319, 9.176], [0.14, 3.433, 9.22], [-3.123, 1.089, 9.242], [-5.075, 3.865, 9.263], [-5.137, 6.437, 9.287], [-7.523, 6.569, 9.265], [-7.544, 3.928, 9.278], [-2.407, 3.679, 9.367], [-9.492, 3.618, 10.073], [-3.974, 2.666, 10.521], [-6.301, 5.26, 10.523], [-0.848, 4.45, 10.716], [-6.775, 2.576, 12.16], [-3.369, 5.342, 12.192], [-1.617, 1.518, 12.294], [1.705, 4.239, 12.293], [-5.321, 4.266, 13.147], [-6.2, 6.679, 13.292], [-0.242, 3.209, 13.279], [-1.216, 5.715, 13.296], [-8.003, 4.433, 14.223], [-2.909, 3.306, 14.322], [-1.147, 0.313, 14.796], [-6.149, 1.626, 14.688], [-0.305, 3.067, 15.776], [-5.363, 4.388, 15.704], [-6.281, 6.799, 15.789], [-1.265, 5.554, 15.802], [-2.241, 2.164, 17.036], [-7.29, 3.422, 16.963], [-8.192, 5.811, 17.035], [-3.177, 4.577, 17.069], [0.148, 1.056, 18.08], [-4.897, 2.309, 18.017], [-0.507, 4.44, 18.452], [-5.588, 5.699, 18.447]]}}], "notes_on_the_results": {"notes": ["the search could add or remove atoms at the chemical potentials given, as if from a reservoir, and the interface energy includes what that gained; had the two crystals been their only source, with pure elements left over, the same cells would give −4.81 J/m², or less if those elements reacted in turn"]}, "run_times": ["structure search with the learned potential PET-MAD, 2 runs (215 to 220 atoms): 1,078 to 1,096 s each on 16 vCPUs (Intel Xeon).", "r²SCAN relaxation in our DFT code (220 atoms): 310 s on 16 vCPUs (AMD EPYC).", "r²SCAN single point in our DFT code (220 atoms): 1,543 s on 16 vCPUs (AMD EPYC)."]}